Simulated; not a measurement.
{"formula": "CeCu2Si2", "space_group": "I4/mmm", "property": "the elastic constants, and the bulk, shear and Young's moduli, in HSE06", "method": {"name": "small strains in HSE06, starting from the crystal as relaxed in HSE06", "program": "dft", "run_in": "HSE06", "in_general": "The crystal is relaxed in HSE06, with D3 dispersion if its ground state is in HSE06+D3 or has layers, chains or molecules, and strained slightly along each independent direction, in its magnetic order. Each cell's atoms are relaxed on a coarse k-mesh, and r²SCAN's change of stress on a fine one corrects for that, except in magnetic, correlated or nearly gapless insulators. The moduli are Hill's means at 0 K. The DFT code relaxes the crystal and each strained cell's atoms, and gives the stresses. Our own scripts combine them and fit the constants."}, "caution": "Some of these results are doubtful; see the notes after them.", "structure": {"cell": {"a": 4.104, "c": 9.943}, "sites": [["Ce", "2a", 0, 0, 0], ["Cu", "4d", 0, 0.5, 0.25], ["Si", "4e", 0, 0, 0.3792]], "relaxed_in": "HSE06", "starting_structure": "a measured one from the Crystallography Open Database"}, "values": {"bulk_modulus_in_HSE06_in_GPa": 109, "shear_modulus_in_HSE06_in_GPa": 79, "Young's_modulus_in_HSE06_in_GPa": 191}, "notes_on_the_results": {"notes": ["The DFT code strained the relaxed crystal in HSE06. Its largest moment is 0.97 μB. Its stresses are corrected for a coarse k-mesh by runs of r²SCAN. r²SCAN has next to no gap there, so that correction is rough.", "Elastic constants in GPa (atoms relaxed under strains of about 2%, x along a and y in the plane of a and b, averaged over magnetic domains): C₁₁ = 205, C₁₂ = 40.5, C₁₃ = 74.1, C₃₃ = 199, C₄₄ = 98.3, C₆₆ = 67.9.", "A polycrystal, by Hill's mean: bulk modulus 109 GPa, shear modulus 79.1 GPa, Young's modulus 191 GPa, Poisson's ratio 0.21.", "With 100 k-points on the coarse mesh in place of 72, the bulk and shear moduli are 109 and 80.5 GPa, and single strains' stiffnesses move by up to 9%.", "Held at the hybrid's lattice and not its own, and with its atoms relaxed, r²SCAN gives a bulk modulus of 103 GPa and a shear modulus of 72.5 GPa."], "on_the_method": {"caveats": ["The DFT code strained the relaxed crystal in HSE06. Its largest moment is 0.97 μB. Its stresses are corrected for a coarse k-mesh by runs of r²SCAN.", "r²SCAN has next to no gap there, so that correction is rough.", "With 100 k-points on the coarse mesh in place of 72, the bulk and shear moduli are 109 and 80.5 GPa, and single strains' stiffnesses move by up to 9%."]}}, "run_times": {"this_calculation": ["r²SCAN relaxation in a fixed cell for the elastic constants, 9 runs (10 atoms, 13×13×13 k-mesh, spin-polarised): from 7.1 min (3 steps) to 46 min (5 steps) on 16 vCPUs (AMD EPYC), summing to 2.7 h.", "r²SCAN relaxation in a fixed cell for the elastic constants, with its SCF unconverged, 4 runs (10 atoms, 13×13×13 k-mesh, spin-polarised): 7.1 to 35 min each on 16 vCPUs (AMD EPYC), summing to 85 min.", "HSE06 relaxation in a fixed cell for the elastic constants, 9 runs (10 atoms, 72 k-points, spin-polarised): from 11 min (4 steps) to 35 min (6 steps) on 16 vCPUs, summing to 3.2 h.", "r²SCAN single point for the elastic constants, 13 runs (10 atoms, spin-polarised): from 32 s (72 k-points) to 4.6 min (100 k-points) on 4 vCPUs, summing to 27 min.", "r²SCAN single point for the elastic constants, 13 runs (10 atoms, spin-polarised): from 18 s (100 k-points) to 21 min (13×13×13 k-mesh) on 16 vCPUs, summing to 1.8 h.", "r²SCAN single point for the elastic constants, with its SCF unconverged, 2 runs (10 atoms, 13×13×13 k-mesh, spin-polarised): 8.4 to 17 min each on 16 vCPUs (AMD EPYC).", "HSE06 single point for the elastic constants, 8 runs (10 atoms, 100 k-points, spin-polarised): 6.5 to 25 min each on 16 vCPUs (AMD EPYC), summing to 1.7 h.", "Together these used 183 vCPU-hours."]}}